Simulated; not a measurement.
{"formula": "Mn3CoNi12", "space_group": "P4/mmm", "property": "Bader charges", "method": {"name": "r²SCAN, with Bader's analysis of the density", "program": "our DFT code", "known_error": "In our tests on over 100 crystals, our DFT code's and VASP's mean charges of an element differed by 0.01 e in the median, and by about 0.3 e at most, in perchlorates, where our DFT code's match a calculation with all the electrons."}, "notes": ["Sites are numbered by element in the order of the structure's list, and are given only where an element's atoms differ by 0.05 e or more.", "A Bader charge is not an oxidation state: in a salt it's usually smaller, and in an alloy it also counts how the atoms share the space.", "Our own script averages the atoms' charges, and gives any maximum of the density on a bond between two like atoms of a non-metal or metalloid to those atoms.", "Electrons between the atoms, as in an electride, count as an atom's unless the density has a maximum there.", "The remaining notes are on the crystal's structure and ground state.", "r²SCAN puts the magnetic metals Cr, Fe and Co too low in energy beside many of their compounds, so one that has been made can seem unstable, most of all where that element is among its competing phases.", "r²SCAN can give a metal moments that are too large, or that the real one lacks, and can choose the wrong order."], "structure": {"cell": {"a": 3.534, "c": 14.146}, "sites": [["Mn", "1a", 0, 0, 0], ["Mn", "2g", 0, 0, 0.2509], ["Co", "1b", 0, 0, 0.5], ["Ni", "1c", 0.5, 0.5, 0], ["Ni", "1d", 0.5, 0.5, 0.5], ["Ni", "2h", 0.5, 0.5, 0.2531], ["Ni", "4i", 0, 0.5, 0.126], ["Ni", "4i", 0, 0.5, 0.3797]], "relaxed_in": "r²SCAN", "starting_structure": "a calculated one from the Alexandria database"}, "values": {"mean_charges_e": {"Mn": 0.68, "Co": 0.23, "Ni": -0.19}, "charges_of_unlike_sites_e": {"Ni1": -0.23, "Ni2": -0.07, "Ni3": -0.23, "Ni4": -0.23, "Ni5": -0.15}, "mean_basin_volumes_Å3": {"Mn": 10.0, "Co": 10.4, "Ni": 11.3}}, "ground_state": {"method": "r²SCAN", "program": "our DFT code", "energy_above_hull_meV_per_atom": 2, "magnetic_order": "ferromagnetic"}, "run_times": {"this_property": ["Our DFT code, r²SCAN single point with Bader charges (16 atoms, 1,176 k-points, spin-polarised): 2.1 min on 16 vCPUs (AMD EPYC)."]}}